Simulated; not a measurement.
{"formula": "Zr3Mn2Ag", "space_group": "P4/mmm", "property": "magnetic moments under pressure", "method": {"name": "r²SCAN, from cells of slightly less and more volume with the shape and atoms relaxed, at 0 K", "program": "dft", "known_error": "In our tests of r²SCAN on three strongly magnetic metals, the net moment's fall with pressure was within 12% of the measured one in two of them, but three times too small in YFe₂, and in 29 crystals whose d ln m/d ln V was 1 or more, another meta-GGA found no magnetic order in half, and typically differed by a factor of two in the rest."}, "notes": ["r²SCAN can give V, Cr or Mn moments that are too large, or that the real metal lacks, and may then make it far too soft. In one test, on ten metals in which a third or more of the atoms were of those elements and had at least 1 μB, three bulk moduli were 24 to 43% below the measured ones, and the rest within 18%.", "The remaining notes are on the crystal's structure and ground state.", "r²SCAN can give a metal moments that are too large, or that the real one lacks, and can choose the wrong order.", "r²SCAN's large moments on Mn made several metals' volumes over 5% too large in our tests."], "caution": "The crystal's structure or ground state is in some doubt; see the notes after the results.", "structure": {"cell": {"a": 3.11, "c": 11.988}, "sites": [["Zr", "1a", 0, 0, 0], ["Zr", "2g", 0, 0, 0.3234], ["Mn", "2h", 0.5, 0.5, 0.1652], ["Ag", "1d", 0.5, 0.5, 0.5]], "relaxed_in": "r²SCAN", "starting_structure": "a guess, made by putting other elements into a known structure and scaling its cell"}, "values": {"log_moment_slope_with_log_volume": 0.94, "hydrostatic_bulk_modulus_GPa": 89.0}, "ground_state": {"method": "r²SCAN", "program": "dft", "energy_above_hull_meV_per_atom": 91, "magnetic_order": "ferrimagnetic", "kind_of_order_is_decided_in_this_method": false}, "notes_on_the_results": {"notes": ["With 2% less and more volume (steps of 0.02 in ln V), and the shape and atoms relaxed, in the same magnetic order, the pressure changes by +1.83 and −1.73 GPa, which is a bulk modulus of 89.0 GPa. Each 1% of volume changes a by 0.38% and c by 0.24%.", "The integral of the spin density's size, which is 1.70 μB per atom, changes by −1.93% when squeezed and by +1.84% when stretched, so d ln m/d ln V is 0.94. The net moment changes by −0.031 and +0.022 μB per formula unit.", "The remaining notes are on the crystal's structure and ground state.", "The crystal's relaxation moved far from the starting structure.", "The magnetic order is undecided, since the lowest states are too close to rank with confidence."]}, "run_times": {"this_property": ["r²SCAN relaxation in a fixed cell, 7 runs (6 atoms, 726 k-points, spin-polarised): from 8 s (1 step) to 39 s (4 steps) on 16 vCPUs, summing to 98 s."]}}